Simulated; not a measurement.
{"formula": "C12H10O16Tb2", "space_group": "P-1", "property": "band gap", "method": {"name": "HSE06, without phonons or spin–orbit coupling", "program": "our DFT code"}, "notes": ["Real 4f levels can lie within the gap, and absorb light below it.", "Coordinates of k are in the reciprocal axes of the conventional cell.", "The remaining notes are on the crystal's structure and ground state.", "Tb is calculated as trivalent, with its 4f electrons held in the core, so their moment and levels are left out. Its PAW file is pslibrary's, regenerated with an added f projector that was set by agreement with VASP."], "values": {"band_gap_eV": 4.71, "gap_type": "indirect, but nearly direct", "valence_top_at": "zone-boundary point k = (0.5, 0, −0.5)", "conduction_bottom_at": "zone-boundary point k = (0, 0.5, 0)", "least_direct_gap_eV": 4.72, "least_direct_gap_at": "zone-boundary point k = (0, 0.5, 0)"}, "structure": {"cell": {"a": 6.021, "b": 8.557, "c": 8.891, "alpha": 110.44, "beta": 111.49, "gamma": 90.73}, "sites": [["Tb", "2i", 0.194, 0.1465, 0.3134], ["H", "2i", 0.0155, 0.163, 0.6005], ["H", "2i", 0.1716, 0.7738, 0.5361], ["H", "2i", 0.2882, 0.8643, 0.9708], ["H", "2i", 0.2499, 0.518, 0.1703], ["H", "2i", 0.3133, 0.7759, 0.7888], ["C", "2i", 0.1808, 0.2068, 0.9353], ["C", "2i", 0.3521, 0.3558, 0.9697], ["C", "2i", 0.3627, 0.5104, 0.0975], ["C", "2i", 0.3871, 0.5355, 0.5097], ["C", "2i", 0.4918, 0.3446, 0.8715], ["C", "2i", 0.4925, 0.8198, 0.2585], ["O", "2i", 0.0228, 0.8229, 0.5107], ["O", "2i", 0.0413, 0.1227, 0.7783], ["O", "2i", 0.1796, 0.1732, 0.0611], ["O", "2i", 0.2017, 0.8188, 0.8434], ["O", "2i", 0.1907, 0.439, 0.4263], ["O", "2i", 0.4174, 0.9346, 0.2023], ["O", "2i", 0.46, 0.1703, 0.589], ["O", "2i", 0.4237, 0.6895, 0.6094]], "relaxed_in": "r²SCAN+rVV10", "starting_structure": "a measured one from the Crystallography Open Database"}, "ground_state": {"method": "r²SCAN+rVV10", "program": "our DFT code", "energy_above_hull_meV_per_atom": 86, "band_gap_eV": 3.64, "magnetic_order_without_4f_moments": "none"}, "notes_on_the_results": {"notes": ["The remaining notes are on the crystal's structure and ground state.", "Tb's filled 4f level can really lie above the anions' bands, and narrow the gap greatly. Tb₂O₃'s measured optical gap is 3.8 eV (quoted by Gillen et al., arXiv:1208.0503), while in our test HSE06 gave 5.1 with Tb's 4f shell frozen."], "on_the_method": {"known_error": "In our tests on crystals other than halides to which it gave 4 to 6 eV, HSE06 missed 14 measured band gaps by 0.4 eV on average, nearly always too narrow, and 28 edges of absorption by as much, either way."}}, "run_times": {"this_property": ["Our DFT code, HSE06 single point with band energies (40 atoms, 18 k-points, bands at 7 k-points): 4.5 min on 16 vCPUs (AMD EPYC)."]}}